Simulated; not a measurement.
{"material": "amorphous Hf₀.₉Ti₀.₁O₂ on monolayer MoS₂", "family": "amorphous insulators on monolayer channels", "design": {"channel": "MoS2", "host": "Hf", "guest": "Ti", "share": 0.1, "nitrogen": 0}, "what": "band alignment of amorphous Hf₀.₉Ti₀.₁O₂ and monolayer MoS₂, as the mean of 16 stacks", "method": "A stack is periodic, with one perfect trigonal prismatic sheet of 12 formula units between the two faces of a film of the insulator. The film was melted and quenched alone by the learned potential PET-MAD, with every mass set to 25 u, and four hydrogens on each face, which extra anions balance (two H₂O in an oxide). Restraints kept it within 21 Å, the anions apart, and each hydrogen on an anion near its face. That potential, with D3's dispersion, laid the sheet on the film and set the stack's height. Then r²SCAN+rVV10 relaxed its atoms for up to about eight steps at Γ, and r²SCAN at one other k-point lined up the sheet and the film's middle by the potentials at their atoms. The insulator's edges are medians over 6 cells of the glass alone, which PET-MAD quenched and r²SCAN relaxed. They are from PBE0 with 1/ε∞ of exact exchange, in one snapshot of PET-MAD's zero-point and 300 K vibrations. The sheet is cut from the 2H crystal, as r²SCAN+rVV10 relaxes that. Its edges are the free sheet's in HSE06, each moved as spin–orbit coupling moves r²SCAN's. The code is our DFT code, but for the crystal, the spin–orbit shifts and the glass's ε∞, which are VASP's. The optical permittivity is from r²SCAN in VASP.", "check_against_measurements": {"summary": "This method failed its check, against 20 barriers for holes by photoemission on MoS₂ and WS₂ of one or more layers. A change of insulator was 1.31 eV off (root mean square), where 0.5 was allowed and predicting no change gives 1.28. The values were 1.0 eV off, and the worst, one each of TiO₂ and ZnO, 2.5 eV. Three changes of channel on silica were 0.95 eV off, against 0.57. Six conduction edges by internal photoemission were from 0.4 eV too low to 1.4 eV too high. These figures are from before hydrogen was tethered to the anions in the melt. The channel's gap, which the barrier for electrons subtracts, is unchecked, as are the density, the permittivity and the bonds.", "properties": {}}, "caveats": ["The barriers rest on the dipoles of the film's faces, which the potential and the assumed amount of hydrogen set, and the standard errors leave that out. The potential feels no long-range field, and nothing keeps a film unpolarised. So a stack's barriers are for the film's middle, between faces whose own can differ by 2 eV. An insulator that is grown on a sheet may meet it quite differently, and its screening of the sheet's gap isn't included.", "A stack has a gap if r²SCAN gives it over 0.3 eV at its one k-point. The others are averaged in, and the mean is unsound if they are the majority.", "By our own rule, a cell is partly crystallised if its cations' strongest Bragg peak is over half a perfect crystal's. Glassy ones have 0.15 to 0.4 of it, and some lie between.", "The hybrid's gaps of these glasses can miss those of real films by about 2 eV either way. Silica's is 9.9 eV against a measured 8.9 (Afanas'ev and Stesmans, 2000).", "The quick quench leaves defects in some films, such as molecules of water, or silicon with under four anions."], "against_photoemission": "This very pair wasn't compared. In the check's HfO₂ on multilayer MoS₂, the barrier for holes is 0.19 eV above the median of 2 series of measurements (whose values span 0.2 eV). This design may miss by another amount.", "percent_of_stacks_with_a_gap": 100.0, "channel_gap_ev": 2.088, "values": {"electron_barrier_ev": 1.972, "hole_barrier_ev": 1.765, "insulator_gap_ev": 5.824, "density_g_cm3": 8.658, "optical_permittivity": 4.245}, "standard_errors_of_sampling": {"electron_barrier_ev": 0.131, "hole_barrier_ev": 0.071, "insulator_gap_ev": 0.109, "density_g_cm3": 0.12, "optical_permittivity": 0.05}, "standard_deviation_between_stacks_ev": 0.262, "with_the_glass_edges_from": {"r2scan": {"electron_barrier_ev": 1.003, "hole_barrier_ev": 0.936}, "hse06": {"electron_barrier_ev": 1.576, "hole_barrier_ev": 1.63}, "dielectric_dependent_pbe0_at_rest": {"electron_barrier_ev": 1.918, "hole_barrier_ev": 1.941}}, "partly_crystallised_but_counted_with_the_rest": {"stacks": "0 of 16", "cells_of_the_glass": "0 of 6"}, "estimate_for_four_sheets": {"how": "No such stack was calculated. Four free sheets' edges are placed by the potentials at their outermost sheet's atoms, in the monolayer's line-up. They are from a 6×6 k-mesh, which can widen the gap by about 0.1 eV.", "electron_barrier_ev": 1.98, "hole_barrier_ev": 2.305, "channel_gap_ev": 1.541}, "definitions": "The barrier for holes is the channel's valence edge less the insulator's, and that for electrons is the insulator's conduction edge less the channel's. By our own rule, the glass's valence edge passes over one filled level for every 20 anions, which in oxides usually puts it 0.2 to 0.7 eV under the highest, and with nitrogen can put it further. Its conduction edge passes over up to as many empty levels that are spread over fewer than ten atoms.", "run_times": ["r²SCAN and HSE06 on the channel in our DFT code, 2 runs (3 to 12 atoms): 8 to 30 s each on 16 vCPUs (AMD EPYC, Intel Xeon).", "melt, quench and vibrations of the glass with PET-MAD, 6 runs (99 atoms): 1,401 to 1,451 s each on 4 vCPUs (AMD EPYC).", "r²SCAN relaxation of the glass in our DFT code, 6 runs (99 atoms): 182 to 562 s each on 16 vCPUs (AMD EPYC).", "levels of the glass in our DFT code, once with HSE06 and twice with dielectric-dependent PBE0, 6 runs (99 atoms): 435 to 839 s each on 16 vCPUs (AMD EPYC, Intel Xeon).", "melt and quench of the film with PET-MAD, 16 runs (123 atoms): 1,902 to 2,553 s each on 4 vCPUs (AMD EPYC).", "relaxation of the sheet on the film with PET-MAD and D3, 16 runs (159 atoms): 427 to 635 s each on 4 vCPUs (AMD EPYC).", "r²SCAN+rVV10 relaxation of the stack in our DFT code, 16 runs (159 atoms): 98 to 175 s each on 16 vCPUs (AMD EPYC, Intel Xeon)."]}